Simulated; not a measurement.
{"formula": "Cu3Au13", "space_group": "Amm2", "property": "electric field gradients and quadrupole couplings", "method": {"name": "r²SCAN", "program": "dft", "known_error": "These runs use's own PAW data, which differ from the ground state's."}, "notes": ["The gradients are for atoms at rest. Vzz is the tensor's principal value of largest size. A coupling is the size of eQVzz/h, for the isotope's tabulated quadrupole moment Q (Stone, IAEA, INDC(NDS)-0833, 2021). A site's number counts its element's sites in the structure's order.", "Spin–orbit coupling is left out, which can move the gradients at and beside Au. In our tests it moved some heavy elements' by next to nothing, and Bi's in Bi₂Se₃ by over half."], "caution": "Some of these results are doubtful; see the notes after them.", "values": {"sites": {"Cu1": {"Vzz_1e21_V_per_m2": 0.41, "asymmetry": 0.58, "isotope": "63Cu", "quadrupole_coupling_size_MHz": 2.2, "highest_NQR_line_MHz": 1.16}, "Cu2": {"Vzz_1e21_V_per_m2": 0.68, "asymmetry": 0.85, "isotope": "63Cu", "quadrupole_coupling_size_MHz": 3.62, "highest_NQR_line_MHz": 2.02}, "Au1": {"Vzz_1e21_V_per_m2": 3.15, "asymmetry": 0.98, "isotope": "197Au", "quadrupole_coupling_size_MHz": 41.7, "highest_NQR_line_MHz": 24.0}, "Au2": {"Vzz_1e21_V_per_m2": 3.27, "asymmetry": 0.7, "Vzz_axis": "along c", "isotope": "197Au", "quadrupole_coupling_size_MHz": 43.3, "highest_NQR_line_MHz": 23.4}, "Au3": {"Vzz_1e21_V_per_m2": 3.75, "asymmetry": 0.95, "Vzz_axis": "along a", "isotope": "197Au", "quadrupole_coupling_size_MHz": 49.6, "highest_NQR_line_MHz": 28.3}, "Au4": {"Vzz_1e21_V_per_m2": 5.38, "asymmetry": 0.02, "Vzz_axis": "at 29° to its shortest bond (to Cu)", "isotope": "197Au", "quadrupole_coupling_size_MHz": 71.1, "highest_NQR_line_MHz": 35.6}, "Au5": {"Vzz_1e21_V_per_m2": 5.21, "asymmetry": 0.77, "Vzz_axis": "at 52° to its shortest bond (to Cu)", "isotope": "197Au", "quadrupole_coupling_size_MHz": 68.9, "highest_NQR_line_MHz": 37.7}, "Au6": {"Vzz_1e21_V_per_m2": -3.01, "asymmetry": 0.23, "Vzz_axis": "at 85° to its shortest bond (to Cu)", "isotope": "197Au", "quadrupole_coupling_size_MHz": 39.8, "highest_NQR_line_MHz": 20.1}, "Au7": {"Vzz_1e21_V_per_m2": -4.51, "asymmetry": 0.94, "Vzz_axis": "at 81° to its shortest bond (to Cu)", "isotope": "197Au", "quadrupole_coupling_size_MHz": 59.7, "highest_NQR_line_MHz": 34.0}}}, "structure": {"cell": {"a": 7.916, "b": 8.095, "c": 8.251}, "sites": [["Cu", "2a", 0, 0, 0], ["Cu", "4c", 0.2529, 0, 0.2483], ["Au", "2a", 0, 0, 0.4948], ["Au", "2b", 0.5, 0, 0.0063], ["Au", "2b", 0.5, 0, 0.4956], ["Au", "4c", 0.2396, 0, 0.7527], ["Au", "4d", 0, 0.2285, 0.2438], ["Au", "4e", 0.5, 0.2441, 0.2508], ["Au", "8f", 0.2446, 0.2433, 0.9997]], "relaxed_in": "r²SCAN", "starting_structure": "a calculated one from the Alexandria database"}, "ground_state": {"method": "r²SCAN", "program": "dft", "energy_above_hull_meV_per_atom": 19, "magnetic_order": "none"}, "notes_on_the_results": {"notes": ["At Au1, a coarser mesh of k-points changes the gradient by 6%.", "At Au2, a coarser mesh of k-points changes the gradient by 15%.", "At Au3, a coarser mesh of k-points changes the gradient by 7%.", "At Au6, a coarser mesh of k-points changes the gradient by 12%.", "By Löwdin's projections in the DFT code, Au4's d orbitals hold 9.78 electrons, and dxy + dx²−y² − (dxz + dyz)/2 − dz² is −0.01, with z along the axis of Vzz; Au5's d orbitals hold 9.76 electrons, and dxy + dx²−y² − (dxz + dyz)/2 − dz² is −0.01, with z along the axis of Vzz; Au7's d orbitals hold 9.76 electrons, and dxy + dx²−y² − (dxz + dyz)/2 − dz² is +0.01, with z along the axis of Vzz. These counts move charge from anions to cations, so they compare only between sites with like neighbours, and to about 0.03 electron. A positive imbalance makes Vzz more positive, but uneven p orbitals, which aren't counted, often outweigh it.", "The gradient at Au1, Au2, Au3, Au4, Au5, Au6 and Au7 is less sure than the known error says. Those of linear gold(I) were 11 to 38% too small, and those of square-planar gold(III) up to 1.9 mm/s off, most of all where the measured one is near zero.", "At Cu1 and Cu2, a coarser mesh of k-points may change the gradient by up to a quarter, or by 0.04 × 10²¹ V/m² where it is small.", "Where the asymmetry is near 1, Vzz's sign and axis say little."]}, "run_times": {"this_property": ["r²SCAN single point with electric field gradients (16 atoms, 720 k-points): 10 min on 4 vCPUs (Intel Xeon).", "r²SCAN single point with electric field gradients on a coarser k-mesh as a check (16 atoms, 360 k-points): 66 s on 4 vCPUs (Intel Xeon).", "r²SCAN single point (16 atoms, 360 k-points): 30 s on 16 vCPUs (AMD EPYC).", "Together these used 54 vCPU-minutes."]}}